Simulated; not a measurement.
{"material": "A monolayer of AgBiP₂Se₆, of CuInP₂S₆'s type", "series": ["A monolayer of AgBiP₂Se₆: the biaxial strain changes", "Monolayers of CuInP₂S₆'s type, with X, Bi and Se: the element X changes", "Monolayers of CuInP₂S₆'s type, with Ag, X and Se: the element X changes", "Monolayers of CuInP₂S₆'s type, with Ag, Bi and X: the element X changes"], "method": "Plane-wave PAW DFT in VASP, with static nuclei and a dipole correction, for a free-standing layer. It's relaxed in r²SCAN+rVV10 at 500 eV and 6×6 k-points, and everything is relaxed again in each of r²SCAN, PBEsol and LDA. The polar form's lattice is relaxed. HSE06 gives single points on the r²SCAN+rVV10 structures, at 500 eV and 6×6 k-points. Levels are generalised Kohn–Sham ones, on the mesh and the lines of symmetry, or for HSE06 on its mesh and at the main method's edges and valleys. Spin–orbit coupling is left out unless it's named, and starts with spin were tried in r²SCAN+rVV10. The layer's type of structure is assumed, and it may never have been made in that form. The polar form is tested by shaking it and relaxing it again without symmetry, in one cell. A reversal is the same in every cell, on the polar form's lattice. Its path is a climbing-image elastic band without symmetry, by way of the lowest of several forms that lie midway between the polarities. Any other of those that lies under that band's top gets a band too, and the lowest top, to within 1%, is the barrier. It's tested for a lower way beside it, by its curvatures or, if it's a midway form, by a shake. HSE06's barrier is only the highest of its energies at the summits and wells of r²SCAN+rVV10's path, and not its own saddle's. Real layers switch by nuclei and moving walls, so the barrier gives no coercive field or Curie temperature. The FFT grids are set by hand, so that compared runs share them, and VASP warns wherever one is under its accurate size.", "definitions": "The cell is hexagonal, with 10 atoms. The polar shift is the height of the mobile ion (Cu or Ag) over the middle of the chalcogens' two planes. The potential's step is the electrostatic potential in the vacuum above less that below, and so is positive where the dipole points up. An electron's vacuum level is that much higher below than above. The polarisation is the dipole per area, which is ε₀ times the step. The barrier is the top of the path over the polar form, with that form's lattice held.", "known_errors": ["Against measurements, r²SCAN+rVV10's mean absolute error, as a share of their mean, is 0.4% for lattice constants (16 values; 8% in changes between like cases, with 15 of 16 the right way; mark met); 21% for polar displacements in the types of NbOI₂ and CuInP₂S₆ (8 values, mostly too low; 33% in changes between like cases, with 5 of 5 the right way; mark missed); 5% for the metals' pairing in NbOI₂'s type (3 values, mostly too high; 16% in changes between like cases, with 3 of 3 the right way; mark met); and it's right on whether one cell is polar, antipolar or centred for 17 of 17 compounds (mark met). The marks are our own, and were set beforehand. Nearly all those measurements are of bulk crystals, and some at room temperature. They don't include the lattices of SnS, SnSe, GeS or GeSe, on which the methods differ far more.", "Polarisations and barriers weren't checked against measurements. In an early sample of these monolayers, r²SCAN+rVV10's barriers differ from the RPA's by 4.6% (4 cases, mostly above, and 8% at worst). A barrier depends steeply on the lattice. Repeats with other shakes and four times the search found no lower form, and moved the relaxed barriers by up to 0.2 meV a cell in SnS, GeSe and In₂Se₃, and 2.5 meV (0.9%) in CuInP₂S₆.", "In an early sample, Quantum ESPRESSO differs from VASP by 0.1% (2 cases, mostly below, and 0.8% at worst) in the polarisation, and 3.0% (2 cases, and 47% at worst) in the barrier. Each such percentage is the sum of the differences' sizes over the sum of the values'. A later case can differ by more than the sample's worst.", "Band edges and gaps weren't checked against measurements. These methods' gaps, HSE06's included, are usually under a free layer's quasiparticle gap.", "That coupling would move an edge on those atoms by tenths of an eV, and usually narrow the gap."], "verdict": {"PBEsol": "The polar form is a local minimum.", "LDA": "The polar form is a local minimum.", "methods_agree_on_whether_it_has_a_stable_polar_form": "no"}, "form_relaxed_from_a_polar_start": {"PBEsol": {"lattice_A": [6.591], "thickness_A": 3.52}, "LDA": {"lattice_A": [6.522], "thickness_A": 3.48}, "polarisation_pC_per_m": {"PBEsol": 1.71, "LDA": 1.77, "HSE06": 0.73}, "gap_eV": {"PBEsol": 1.41, "LDA": 1.374, "HSE06": 2.356}, "valence_and_conduction_edges_against_the_vacuum_above_eV": {"PBEsol": [-5.494, -4.085], "LDA": [-5.637, -4.263], "HSE06": [-6.113, -3.757]}, "their_places": {"HSE06": ["0.44 of the way from Γ to K", "K"]}}, "other_forms'_energies_on_that_lattice_meV_per_cell": {"with the mobile ion in the middle plane, moved towards the other metal": {"PBEsol": "relaxes to no shift", "LDA": "relaxes to no shift"}, "with the mobile ion in the middle plane, moved towards the phosphorus": {"PBEsol": "relaxes to no shift", "LDA": "relaxes to no shift"}, "antipolar, with alternate rows of cells reversed": {"PBEsol": "relaxes to the polar form", "LDA": "relaxes to the polar form"}}, "reversal_with_the_lattice_held": {"barrier_meV_per_cell": {"PBEsol": 42.31, "LDA": 70.06, "HSE06": 4.56}, "methods_agree_that_the_top_is_above_the_polar_form": "yes", "route": {"PBEsol": "By the form with no polar shift, which is its top to within 0.5 meV.", "LDA": "By the form with no polar shift, which is its top to within 0.5 meV."}}, "other_forms_in_larger_cells": {"search": "The learned potential PET-MAD relaxed 96 shaken starts in cells of 1×1, 2×1 and 1×2, on the polar form's lattice. It found no other form lower than 10 meV an atom above the polar one."}, "run_times": ["r²SCAN+rVV10 relaxation in VASP, 6 runs (10 to 20 atoms): 370 to 1,841 s each on 32 vCPUs (AMD EPYC).", "r²SCAN+rVV10 relaxation in VASP, 4 runs (10 atoms): 226 to 1,870 s each on 16 vCPUs (AMD EPYC).", "r²SCAN+rVV10 single point and bands in VASP (10 atoms): 182 s on 32 vCPUs (AMD EPYC).", "r²SCAN+rVV10 relaxation in VASP, 2 runs (10 atoms): 371 to 574 s each on 8 vCPUs (AMD EPYC).", "r²SCAN+rVV10 elastic band in VASP (10 atoms): 1,854 s on 32 vCPUs (AMD EPYC).", "r²SCAN relaxation in VASP (10 atoms): 1,533 s on 16 vCPUs (AMD EPYC).", "r²SCAN single point and bands in VASP (10 atoms): 150 s on 32 vCPUs (AMD EPYC).", "r²SCAN relaxation in VASP, 2 runs (10 atoms): 264 to 330 s each on 8 vCPUs (AMD EPYC).", "r²SCAN relaxation in VASP (10 atoms): 681 s on 32 vCPUs (AMD EPYC).", "PBEsol relaxation in VASP, 5 runs (10 atoms): 210 to 1,086 s each on 8 vCPUs (AMD EPYC).", "PBEsol single point and bands in VASP (10 atoms): 129 s on 16 vCPUs (Intel Xeon).", "PBEsol single point and bands with spin–orbit coupling in VASP (10 atoms): 528 s on 32 vCPUs (AMD EPYC).", "PBEsol relaxation in VASP, 6 runs (10 to 20 atoms): 202 to 1,874 s each on 16 vCPUs (AMD EPYC, Intel Xeon).", "PBEsol elastic band in VASP (10 atoms): 552 s on 32 vCPUs (AMD EPYC).", "LDA relaxation in VASP, 5 runs (10 atoms): 169 to 1,549 s each on 8 vCPUs (AMD EPYC, Intel Xeon).", "LDA single point and bands in VASP (10 atoms): 121 s on 16 vCPUs (Intel Xeon).", "LDA relaxation in VASP, 6 runs (10 to 20 atoms): 189 to 1,853 s each on 16 vCPUs (AMD EPYC).", "LDA elastic band in VASP (10 atoms): 535 s on 32 vCPUs (AMD EPYC).", "HSE06 single point in VASP, 3 runs (10 atoms): 1,346 to 3,798 s each on 32 vCPUs (AMD EPYC, Intel Xeon).", "r²SCAN+rVV10 single points with spin in VASP (10 atoms): 399 s on 32 vCPUs (AMD EPYC).", "r²SCAN+rVV10 single points with spin in VASP (10 atoms): 261 s on 16 vCPUs (AMD EPYC).", "a search for other forms with the learned potential PET-MAD (20 atoms): 100 s on 16 vCPUs (Intel Xeon)."]}